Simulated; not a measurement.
{"formula": "Cs4BrClF2", "space_group": "P2/m", "property": "relaxed structure and formation energy", "method": {"name": "r²SCAN+rVV10", "program": "dft"}, "notes": ["A learned potential took the relaxation's first steps, and DFT finished it. No distortion of lower symmetry was looked for, except any that an order of spins or orbitals brings, so the crystal may be unstable against one.", "The hull is built from a list of measured and predicted phases of these elements, in the same method. Most of those were relaxed by a learned potential and then loosely by DFT, which in a few left the potential's cell as it was.", "A label such as Cs1 counts that element's sites, in the structure's order.", "The formation energy is relative to bcc Cs, solid Br₂, Cl₂ molecules and F₂ molecules.", "Our list of phases has no other structure of this formula, so none was compared.", "The gap of a halide in r²SCAN+rVV10 is typically 25 to 35% too narrow, by our tests."], "values": {"formation_energy_eV_per_atom": -2.506, "energy_above_hull_meV_per_atom": 54, "cohesive_energy_eV_per_atom": 3.47, "band_gap_eV": 5.16, "gap_is_direct": true, "least_direct_gap_eV": 5.16, "density_g_per_cm3": 4.19, "volume_Å3_per_atom": 33.92, "magnetic_order": "none", "dimensions_of_bonding": 3, "is_polar": false, "nearest_neighbours_Å": {"Cs–F": 3.01, "Cs–Cl": 3.44, "Cs–Br": 3.48}, "neighbours": {"Cs1": "3 F (1 at 3.01 and 2 at 3.07 Å), 2 Cl at 3.44 Å and 1 Br at 3.48 Å [CsF₃Cl₂Br octahedron, angles 81 to 96°]", "Cs2": "3 F (2 at 3.01 and 1 at 3.07 Å), 1 Cl at 3.45 Å and 2 Br at 3.49 Å [CsF₃ClBr₂ octahedron, angles 81 to 97°]", "Br": "6 Cs (2 at 3.48 and 4 at 3.49 Å)", "Cl": "6 Cs (4 at 3.44 and 2 at 3.45 Å)", "F1": "6 Cs at 3.07 Å", "F2": "6 Cs at 3.01 Å"}, "shortest_distances_of_other_pairs_Å": {"Cs–Cs": 3.99}, "lowest_mixture_of_other_formulas": [{"formula": "CsF", "space_group": "Fm-3m", "share_of_atoms": 0.5, "formation_energy_eV_per_atom": -2.919, "structure_is_from": "the Materials Project"}, {"formula": "CsBr", "space_group": "Pm-3m", "share_of_atoms": 0.25, "formation_energy_eV_per_atom": -2.06, "structure_is_from": "the Materials Project"}, {"formula": "CsCl", "space_group": "Pm-3m", "share_of_atoms": 0.25, "formation_energy_eV_per_atom": -2.341, "structure_is_from": "the Materials Project"}], "energy_above_that_mixture_meV_per_atom": 54}, "structure": {"cell": {"a": 7.821, "b": 4.511, "c": 8.12, "beta": 108.71}, "sites": [["Cs", "2m", 0.2405, 0, 0.7055], ["Cs", "2n", 0.2715, 0.5, 0.299], ["Br", "1a", 0, 0, 0], ["Cl", "1e", 0.5, 0.5, 0], ["F", "1f", 0, 0.5, 0.5], ["F", "1g", 0.5, 0, 0.5]], "relaxed_in": "r²SCAN+rVV10", "before_relaxation": {"source": "a calculated one from the Alexandria database", "space_group": "P2/m", "cell": {"a": 8.056, "b": 4.627, "c": 8.332, "beta": 108.72}, "sites": [["Cs", "2m", 0.2425, 0, 0.7118], ["Cs", "2n", 0.271, 0.5, 0.2945], ["Br", "1a", 0, 0, 0], ["Cl", "1e", 0.5, 0.5, 0], ["F", "1f", 0, 0.5, 0.5], ["F", "1g", 0.5, 0, 0.5]]}}, "notes_on_the_results": {"notes": ["No moments survive from a start with parallel spins.", "The band gap is direct, at Γ."], "on_the_method": {"known_error": "On compounds with a large volume per atom in our tests, it missed measured formation enthalpies by 0.06 eV per atom and volumes by 1.7% on average. Its competing phases and elements may have used any of our builds. Put on one zero, their energies agreed within 0.13 meV per atom in nine of ten, but about one magnetic run in fifty ended in another state."}}, "run_times": {"relaxation_and_ground_state": ["The learned potential PET-MAD, first guess at the structure, which DFT may not use (8 atoms): 10 s on 4 vCPUs (AMD EPYC).", "r²SCAN+rVV10 single point, 2 runs (8 atoms): 10 s (32 k-points, spin-polarised) and 12 s (128 k-points) on 4 vCPUs (Intel Xeon).", "r²SCAN+rVV10 relaxation (8 atoms, 32 k-points, 5 steps): 24 s on 4 vCPUs (Intel Xeon).", "r²SCAN+rVV10 single point with band energies (8 atoms, 32 k-points, bands at 96 k-points): 9 s on 16 vCPUs (Intel Xeon).", "r²SCAN+rVV10 single point with band energies (8 atoms, 32 k-points, bands at 5 k-points): 5 s on 4 vCPUs (Intel Xeon).", "Together these used 6.5 vCPU-minutes."]}}